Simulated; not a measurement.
{"property": "capture of carriers at a defect's level", "host": "bixbyite In₂O₃", "formula": "In2O3", "space_group": "Ia-3", "defect": "Si on a site of In next to a vacancy of In", "symbol": "Si_In–v_In", "level": "(+3/+2)", "lies_on": "site 2 of In's 2 kinds (6 O at a mean 2.19 Å in the crystal) and site 2 of In's 2 kinds (6 O at a mean 2.19 Å in the crystal)", "series": ["Capture at the levels of Si_In–v_In in bixbyite In₂O₃", "Capture at the (+3/+2) level of Si_In in bixbyite In₂O₃, alone and with a neighbouring defect", "Capture at the (+3/+2) level of v_In in bixbyite In₂O₃, alone and with a neighbouring defect"], "method": "Every value is calculated by DFT, and not measured, in our plane-wave PAW DFT code. Each is under its method's name: the screened hybrid HSE06; DD-r²SCAN, which is r²SCAN with a share of 1/ε∞ = 0.232 of unscreened exact exchange; the middle-range hybrid HISS; or plain r²SCAN, whose gap is too narrow. The cell has 160 sites, on r²SCAN's lattice, with one mean-value k-point and smooth cutoffs centred on 510 eV (HSE06 and HISS) and 540 eV (DD-r²SCAN and r²SCAN). Each charge's start came from a search of many sites, shapes and spins in r²SCAN and HSE06, on an earlier build. HSE06 relaxed those starts. To find two states that a downhill path joins, one charge's structure is then given the other charge and relaxed. Each method relaxed both states at those spins, and followed each along the line through the minima, with closed shells kept unpolarised. Lower electronic states were searched for at both minima's structures, and not at the other points. The points take a looser SCF tolerance than the default, which moved a test's energy by under 0.2 meV. Where the carrier leaves its orbital on the defect, the difference of the two curves is extended as a straight line. Levels have Kumagai and Oba's correction (Phys. Rev. B 89, 195205), and count from that method's own band edges. The ions beyond the cell are added, as a second vibration that a point charge displaces, to the relaxation energies, Huang–Rhys factors, light, barriers and cross-sections. Cross-sections follow Alkauskas, Yan and Van de Walle (Phys. Rev. B 90, 075202), on each method's anharmonic curves. All take HSE06's electron–phonon coupling with the bands within 26 meV of the edge, uncorrected for the cell's charge, and a point charge's Sommerfeld factor at HSE06's harmonic mean mass. That analysis is by our own code. There is no spin–orbit coupling, dispersion term, vibrational entropy or narrowing of the gap by vibrations.", "lab_check": {"result": "This kind missed most of the marks that were set before it was compared with measurements. Only its levels passed. The figures are HSE06's, mostly for Si, Ge and GaN, and no gate oxide or silicon nitride was checked.", "levels": "Passed in HSE06 and DD-r²SCAN, and missed in the other two. 55 of 57 were found, and missed by 0.13 eV on average (10% of the gap), and by up to 0.67. DD-r²SCAN's missed by 0.13, HISS's by 0.18 and r²SCAN's by 0.28. Differences within a host missed by 0.14 eV, which is 90% of their mean size, though those over 0.2 eV had the right sign in 93% of pairs. The only three in oxides (Ga₂O₃ and ZnO) were all about 0.4 eV too shallow (34 to 71% of their depth). HSE06's gaps of GaN and AlN are 8% too narrow, and the other hybrids' 5 to 16% too wide. Oxides' gaps may be further off.", "relaxation_energies": "Missed. 20 were too large by 0.17 eV on average (53% of the measured mean), as an offset and not a factor, and the other hybrids' were larger still. In GaN about 0.07 eV of that comes from how the measured ones are defined. Changes within a host were good to 28%, and those over 0.1 eV had the right sign in 96% of pairs. Ten phonon energies were 37% too low, largely as they leave out the ions beyond the cell.", "light": "Missed. All 16 energies were too low, by 0.45 eV on average (17%; DD-r²SCAN's missed by 12% and HISS's by 11%) and by up to 1.3 in ZnO, though changes over 0.2 eV within a host all had the right sign. Ten widths in GaN were within 11% on average, but their order was unreliable.", "cross_sections": "Missed badly. 30 of 44 got a value. The 16 that release under three times their relaxation energy were off by a median factor of 10, and by up to 10⁵. The other 14 were off by a median factor of about 6,000, and by up to 10¹⁰ or more, nearly all too low, as were all 7 at attractive centres.", "barriers": "Missed. The cross-sections' own had a value for only 11, which missed by 0.02 eV on average, or as much as their size. Of the 16 classical barriers on the curves, 8 were under 0.1 eV, and the rest were 0.12 to 2.3 eV. So a high barrier or a small cross-section here doesn't show that the real capture is slow."}, "known_error": "A random sample, of 69 levels of 25 defects, was repeated in HSE06 in a cell about twice as large, at one k-point. In gaps over 2 eV the levels moved by 0.3% of the gap on average, the relaxation energies by 1.5% of their mean and the barriers by 5% of theirs. In narrower gaps those were 1.3%, 7% and 27%, the last mostly in a few cases. Cross-sections typically moved under twofold, but at worst by over 10⁵ (in Ge). By the later, fuller set of those repeats, about one in nine distances between the minima, and one in seven Huang–Rhys factors, moved by 10% or more. Searching 26 crossings in all coordinates changed their barriers by about 20% of their mean, and lowered 5 by over 0.1 eV. In a small cell, VASP's HSE06 repeated 172 sums of the two relaxation energies to 0.3% of their mean in the wider gaps, and to 0.5% in the narrower. In one more it ended in another electronic state, and was 55% higher. A barrier that rests on an extended curve is rough. Searching 61 defects again, with three times the random moves, found a lower state at 7 of their 183 stable charges (4%).", "definitions": "Q is the mass-weighted distance along the straight line from the higher charge's minimum (x = 0) to the lower's (x = 1). A charge's relaxation energy is its energy at the other's structure above its own minimum. Its phonon energy is from the cell's curvature along Q about that minimum, and its Huang–Rhys factor counts the phonons in its relaxation. A barrier on the curves is the least classical energy at which the two states meet, with the carrier at its band's edge. Tunnelling or a crossing off the line can make a real activation energy far lower, and a repulsive centre's field adds to it. Marcus's is (released − λ)²/4λ, for the mean relaxation energy λ, where the two are within twofold. A capture is inverted if it releases more than the final charge's relaxation energy. Light's energies are vertical ones, between the level and that band's edge. They're given where they lie in the gap and both charges keep the carrier on the defect, and don't show that it glows. A width is at half height, for a Gaussian. It takes one vibration along the line for all those in the cell, and so is narrower than they would give wherever soft and stiff ones both take part. A cross-section is for direct capture by many phonons alone, into one final structure, and is the coefficient over √(3kT/m), with the density-of-states mass. It leaves out capture through excited or hydrogen-like states, other vibrations, Auger capture and light, so a real one can be far larger. The carrier is taken to be in its band, though many oxides trap holes by themselves. A host's atom between the sites, with an empty site beside it, has sometimes just swung aside by about 1 Å, with its bonds whole. A small v is a vacancy.", "notes_with_values_in_HSE06_unless_they_name_another_method": ["In this host HSE06 traps a hole with no defect, about 0.12 eV from its band's edge. So a defect binds one only by as much as its level is deeper than that.", "Some of these results are doubtful; see the notes after them."], "band_gap_eV": {"HSE06": 2.6, "DD-r²SCAN": 3.52, "HISS": 3.55, "r²SCAN": 1.67}, "level_above_valence_band_eV": {"HSE06": 0.33, "DD-r²SCAN": 0.9, "HISS": 0.82, "r²SCAN": -0.27}, "distance_between_the_minima_u½Å": {"HSE06": 3.02, "DD-r²SCAN": 3.11, "HISS": 3.26, "r²SCAN": 2.71}, "longest_move_of_an_atom_Å": {"HSE06": 0.19, "DD-r²SCAN": 0.17, "HISS": 0.16, "r²SCAN": 0.22}, "part_of_each_relaxation_energy_from_ions_beyond_the_cell_eV": 0.22, "states": [{"charge": 3, "net_spin_μB": 1, "structure_in_HSE06": "One Si lies 0.32 Å from a 6-fold site of In, with 4 O at 1.64 to 1.67 Å. A 6-fold site of In is empty, 3.49 Å from the Si. Of the host's other atoms, these have drawn together: O–O from 2.96 to 1.30 Å. Of the host's other atoms, these have drawn apart: In–O from 2.23 to 3.08 Å and In–O from 2.14 to 2.99 Å.", "relaxation_is_a_rough_one_from_an_extended_curve_in": "HSE06 and r²SCAN", "relaxation_energy_eV": {"HSE06": 0.97, "DD-r²SCAN": 1.09, "HISS": 1.21, "r²SCAN": 0.53}, "phonon_energy_meV": {"HSE06": 27, "DD-r²SCAN": 28, "HISS": 28, "r²SCAN": 23}, "Huang_Rhys_factor": {"HSE06": 31.0, "DD-r²SCAN": 35.0, "HISS": 39.0, "r²SCAN": 17.0}}, {"charge": 2, "net_spin_μB": 0, "structure_in_HSE06": "One Si lies on a 6-fold site of In, with 4 O at 1.64 to 1.70 Å. A 6-fold site of In is empty, 3.51 Å from the Si. Of the host's other atoms, these have drawn together: O–O from 2.96 to 1.30 Å. Of the host's other atoms, these have drawn apart: In–O from 2.23 to 3.08 Å and In–O from 2.14 to 2.84 Å.", "relaxation_energy_eV": {"HSE06": 1.16, "DD-r²SCAN": 1.22, "HISS": 1.31, "r²SCAN": 0.66}, "phonon_energy_meV": {"HSE06": 30, "DD-r²SCAN": 30, "HISS": 30, "r²SCAN": 28}, "Huang_Rhys_factor": {"HSE06": 34.0, "DD-r²SCAN": 36.0, "HISS": 39.0, "r²SCAN": 19.0}}], "electron_capture": {"reaction": "Si_In–v_In(+3) + e⁻ → Si_In–v_In(+2)", "centre": "attractive", "energy_released_eV": {"HSE06": 2.28, "DD-r²SCAN": 2.62, "HISS": 2.72, "r²SCAN": 1.94}, "barrier_rests_on_an_extended_curve_in": "HSE06, DD-r²SCAN, HISS and r²SCAN", "Marcus's_barrier_eV": {"HSE06": 0.35, "DD-r²SCAN": 0.46, "HISS": 0.43, "r²SCAN": 0.75}, "emitted_light_eV": {"HSE06": 1.12, "DD-r²SCAN": 1.4, "HISS": 1.42, "r²SCAN": 1.28}, "its_width_at_0_K_eV": {"HSE06": 0.49, "DD-r²SCAN": 0.5, "HISS": 0.51, "r²SCAN": 0.34}, "doubts_on_the_cross_section": "The coupling along the line is very weak, as it is where symmetry forbids it, so other vibrations, or a band just past the edge, may carry the capture. An attractive centre often captures much faster through its hydrogen-like states.", "direct_multiphonon_cross_section_at_300_K_cm²": {"HSE06": 2.5e-19, "DD-r²SCAN": 7.9e-21, "HISS": 9.8e-21, "r²SCAN": 6.9e-24}, "its_range_among_the_hybrids_in_decades": 1.5, "in_HSE06": {"coupling_eV_per_u½Å": 0.0032, "coupling_taken_at": "Si_In–v_In(+3)", "Sommerfeld_factor_at_300_K": 22.0, "coefficient_at_300_K_cm³_per_s": 6.1e-12, "cross_section_cm²": {"150 K": 3.4e-20, "450 K": 9.9e-19}, "its_activation_energy_near_300_K_eV": 0.09}}, "hole_capture": {"reaction": "Si_In–v_In(+2) + h⁺ → Si_In–v_In(+3)", "centre": "repulsive", "energy_released_eV": {"HSE06": 0.33, "DD-r²SCAN": 0.9, "HISS": 0.82, "r²SCAN": -0.27}, "barrier_on_the_curves_eV": {"DD-r²SCAN": 0.01, "HISS": 0.03}, "Marcus's_barrier_eV": {"HSE06": 0.13, "DD-r²SCAN": 0.02, "HISS": 0.04, "r²SCAN": 0.31}, "absorbed_light_that_frees_the_carrier_eV": {"HSE06": 1.49, "DD-r²SCAN": 2.12, "HISS": 2.13, "r²SCAN": 0.39}, "doubts_on_the_cross_section": "A point charge overstates the repulsion of so heavy or weakly screened a carrier.", "direct_multiphonon_cross_section_at_300_K_cm²": {"HSE06": "under 1e-24", "DD-r²SCAN": 1.1e-24, "HISS": "under 1e-24", "r²SCAN": "under 1e-24"}, "in_HSE06": {"coupling_eV_per_u½Å": 0.011, "coupling_taken_at": "Si_In–v_In(+3)", "Sommerfeld_factor_at_300_K": 2.3e-10}}, "agreement_between_methods": {"the_level_lies": {"in the gap's lower half": "HSE06, DD-r²SCAN and HISS", "outside the gap": "r²SCAN"}, "the_lower_barrier_on_the_curves_is": {"the hole's": "HSE06, DD-r²SCAN, HISS and r²SCAN"}, "the_electron's_capture_is": {"inverted": "HSE06, DD-r²SCAN, HISS and r²SCAN"}, "the_hole's_capture_is": {"not inverted": "HSE06, DD-r²SCAN, HISS and r²SCAN"}, "range_of_λ_among_the_hybrids_as_percent_of_its_mean": 16}, "atoms_in_HSE06": {"orbital_that_takes_the_carrier": "By Löwdin's projections at x = 0.5 and one k-point, which can make like atoms differ, it has 70% on O10 (mostly p) and 10% on O2 (mostly p), and 3% on the half of the atoms that is furthest from the defect.", "bonds_and_near_distances_that_change_most_Å_from_+3_to_+2": ["In1–O10 2.256 → 2.103", "O10–In2 2.230 → 2.081", "In3–O2 2.334 → 2.229", "In1–O1 2.290 → 2.386", "In4–O12 2.165 → 2.247", "In4–O2 2.460 → 2.536", "O1–O5 3.182 → 3.124", "O1–O6 4.066 → 4.015", "O1–O9 3.172 → 3.210"], "shortest_distances_between_a_vacancy's_neighbours_Å": ["O–O 1.30 → 1.30 (2.96 in the perfect crystal)", "O–O 2.99 → 3.00 (2.81 in the perfect crystal)", "O–O 3.04 → 3.03 (2.83 in the perfect crystal)", "O–O 3.18 → 3.12 (2.81 in the perfect crystal)", "O–O 3.17 → 3.21 (2.83 in the perfect crystal)", "O–O 3.23 → 3.20 (2.81 in the perfect crystal)"], "columns": "atom | place at x = 0, in Å from the defect's middle | move to x = 1, in Å | moments at x = 0 and 1, in μB | Bader charges likewise", "nearest_atoms": ["Si1 | 0.12 -1.24 1.22 | 0.05 0.01 0.03 | 0.00 0.00 | 3.27 3.27", "O1 | -1.02 -0.47 0.33 | 0.08 -0.04 -0.05 | 0.01 -0.01 | -1.52 -1.53", "O2 | 1.14 -0.25 2.08 | 0.18 -0.07 -0.03 | 0.11 0.00 | -1.48 -1.53", "O3 | 1.14 -2.19 0.30 | 0.04 -0.04 0.00 | 0.00 0.00 | -1.52 -1.50", "O4 | -0.71 -2.30 2.21 | 0.06 -0.04 -0.01 | 0.01 0.00 | -1.52 -1.53", "O5 | 1.60 0.88 -0.85 | 0.01 -0.01 -0.01 | -0.49 -0.50 | -0.36 -0.36", "O6 | 1.62 1.76 -1.80 | 0.00 -0.01 -0.01 | -0.44 -0.43 | -0.42 -0.42", "O7 | -1.00 -0.16 -2.89 | 0.01 0.01 -0.01 | 0.02 0.02 | -1.26 -1.26", "O8 | -1.34 2.84 -2.50 | 0.00 0.00 0.00 | 0.86 0.85 | -0.74 -0.75", "O9 | -1.01 2.70 0.47 | 0.00 0.00 0.00 | 0.01 0.01 | -1.26 -1.26", "O10 | -1.11 0.41 3.00 | -0.03 -0.06 -0.07 | 0.78 0.00 | -0.81 -1.30", "In1 | -2.25 1.24 1.24 | 0.05 -0.01 0.10 | 0.01 0.00 | 2.00 1.99", "In2 | -2.38 -1.34 3.53 | 0.05 0.09 -0.01 | 0.01 0.00 | 1.99 1.98", "In3 | 2.67 1.32 1.27 | 0.00 -0.04 0.02 | 0.00 -0.01 | 1.98 1.98", "In4 | 0.58 1.32 3.88 | -0.13 -0.06 -0.06 | 0.00 0.00 | 1.99 1.97", "O11 | -0.99 2.22 4.98 | -0.01 0.04 0.05 | 0.04 0.00 | -1.30 -1.31", "O12 | 1.80 2.67 5.07 | -0.04 -0.04 -0.03 | 0.00 0.00 | -1.30 -1.30", "O13 | -0.90 4.97 5.44 | 0.00 0.03 0.01 | 0.00 0.00 | -1.31 -1.31"]}, "curves_in_HSE06": {"columns": "x | Q in u½Å | the cell's energy in eV above its own minimum, of Si_In–v_In(+3) | of Si_In–v_In(+2). Brackets mark a point that the curve leaves out, as one charge's electrons are changing their state there or before it, and a dash one that wasn't obtained.", "points": ["-1.83 | -5.53 | 2.594 | –", "-1.33 | -4.03 | 1.396 | –", "-0.87 | -2.63 | 0.598 | –", "-0.42 | -1.28 | 0.142 | (1.140)", "0.00 | 0.00 | 0.000 | 0.937", "0.25 | 0.76 | 0.048 | 0.536", "0.50 | 1.51 | 0.192 | 0.243", "0.75 | 2.27 | 0.423 | 0.062", "1.00 | 3.02 | (0.700) | 0.000", "1.38 | 4.17 | (0.903) | 0.147", "1.76 | 5.32 | – | 0.610", "2.14 | 6.47 | – | 1.411", "2.53 | 7.65 | – | 2.612"]}, "host_crystal": {"primitive_cell_Å": ["5.0785 5.0785 5.0785", "5.0785 -5.0785 -5.0785", "-5.0785 5.0785 -5.0785"], "supercell_matrix": [[-1, 1, 0], [-1, -1, -2], [-1, -2, -1]], "nearest_image_Å": 14.4, "means_over_directions_in_r²SCAN": {"optical_permittivity": 4.31, "static_permittivity": 10.5, "mean_longitudinal_optical_phonon_meV": 70}, "masses_of_one_band_and_valley_in_HSE06": {"electron": {"density_of_states": 0.22, "harmonic_mean": 0.22}, "hole": {"density_of_states": 5.0, "harmonic_mean": 4.4}}}, "notes_on_the_results": {"notes_with_values_in_HSE06_unless_they_name_another_method": ["The search for starts, in HSE06 or r²SCAN, met a state a little under its own lowest Si_In–v_In(+3), at this charge or another, in which the host had rearranged further or another defect had formed. That state wasn't taken as a start.", "In the search for starts Si_In–v_In(+3) had another spin within 0.1 eV, so its spin is undecided.", "In r²SCAN the search's lowest Si_In–v_In(+3) had a net spin of 3 μB, but that method's values here are at HSE06's spin.", "Si_In–v_In(+3) has opposed moments, and may be a broken-symmetry stand-in for its true spin state.", "The search for starts, in HSE06 or r²SCAN, met a state a little under its own lowest Si_In–v_In(+2), at this charge or another, in which the host had rearranged further or another defect had formed. That state wasn't taken as a start.", "In the search for starts Si_In–v_In(+2) had another spin within 0.1 eV, so its spin is undecided.", "In r²SCAN the search's lowest Si_In–v_In(+2) had a net spin of 2 μB, but that method's values here are at HSE06's spin.", "Si_In–v_In(+2) has opposed moments, and may be a broken-symmetry stand-in for its true spin state.", "In r²SCAN the level lies outside the gap, so one of the two charges would give up its carrier to a band.", "With no defect, this host traps two holes in HSE06 as an O–O bond, and this level is little deeper than that, if at all. "]}, "run_times": ["HSE06 relaxation and search for lower electronic states in our DFT code, 3 runs (159 atoms): 34 to 43 s each on one H100.", "HSE06 in our DFT code: both charges' relaxations, the points of both curves, and the searches for lower electronic states (159 atoms): 265 s on one H100.", "HSE06 relaxation of the perfect supercell, and band edges in the primitive cell, in our DFT code (160 atoms): 18 s on one H200.", "HSE06 electron–phonon couplings with the band edges in our DFT code (159 atoms): 308 s on one H100.", "DD-r²SCAN in our DFT code: both charges' relaxations, the points of both curves, and the searches for lower electronic states (159 atoms): 369 s on one H100.", "DD-r²SCAN relaxation of the perfect supercell, and band edges in the primitive cell, in our DFT code (160 atoms): 17 s on one H100.", "HISS in our DFT code: both charges' relaxations, the points of both curves, and the searches for lower electronic states (159 atoms): 338 s on one H100.", "HISS relaxation of the perfect supercell, and band edges in the primitive cell, in our DFT code (160 atoms): 38 s on one H200.", "r²SCAN in our DFT code: both charges' relaxations, the points of both curves, and the searches for lower electronic states (159 atoms): 1,617 s on 32 vCPUs (AMD EPYC 9755).", "r²SCAN relaxation of the perfect supercell, and band edges in the primitive cell, in our DFT code (160 atoms): 28 s on 32 vCPUs (AMD EPYC)."]}